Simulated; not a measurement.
{"formula": "C4H3N2O3PZn", "space_group": "P2_1/c", "property": "Bader charges", "method": {"name": "r²SCAN+rVV10, with Bader's analysis of the density", "program": "our DFT code", "known_error": "In our tests on over 100 crystals, our DFT code's and VASP's mean charges of an element differed by 0.01 e in the median, and by about 0.3 e at most, in perchlorates, where our DFT code's match a calculation with all the electrons."}, "notes": ["Sites are numbered by element in the order of the structure's list, and are given only where an element's atoms differ by 0.05 e or more.", "A Bader charge is not an oxidation state: in a salt it's usually smaller, and in an alloy it also counts how the atoms share the space.", "Our own script averages the atoms' charges, and gives any maximum of the density on a bond between two like atoms of a non-metal or metalloid to those atoms.", "The remaining notes are on the crystal's structure and ground state.", "The gap in r²SCAN+rVV10 is typically 20 to 30% too narrow, by our tests."], "caution": "The crystal's structure or ground state is in some doubt; see the notes after the results.", "structure": {"cell": {"a": 7.475, "b": 7.71, "c": 11.61, "beta": 118.67}, "sites": [["Zn", "4e", 0.0365, 0.2264, 0.399], ["C", "4e", 0.3134, 0.7251, 0.375], ["C", "4e", 0.3756, 0.0985, 0.1541], ["C", "4e", 0.4258, 0.5948, 0.2436], ["C", "4e", 0.4872, 0.2238, 0.0219], ["P", "4e", 0.0991, 0.6831, 0.8881], ["O", "4e", 0.0755, 0.1865, 0.7519], ["O", "4e", 0.0707, 0.6999, 0.4836], ["O", "4e", 0.1683, 0.5017, 0.9436], ["N", "4e", 0.2731, 0.664, 0.2572], ["N", "4e", 0.3325, 0.1667, 0.0379], ["H", "4e", 0.2476, 0.0529, 0.165], ["H", "4e", 0.3859, 0.5404, 0.148], ["H", "4e", 0.4486, 0.2253, 0.4258]], "relaxed_in": "r²SCAN+rVV10", "starting_structure": "a measured one from the Crystallography Open Database"}, "values": {"mean_charges_e": {"Zn": 1.39, "C": 0.41, "P": 3.72, "O": -1.52, "N": -1.3, "H": 0.13}, "charges_of_unlike_sites_e": {"C1": -0.01, "C2": 0.56, "C3": 0.53, "C4": 0.57}, "mean_basin_volumes_Å3": {"Zn": 10.2, "C": 10.0, "P": 3.4, "O": 16.8, "N": 13.1, "H": 5.7}}, "ground_state": {"method": "r²SCAN+rVV10", "program": "our DFT code", "energy_above_hull_meV_per_atom": 222, "magnetic_order": "none"}, "notes_on_the_results": {"notes": ["The remaining notes are on the crystal's structure and ground state.", "Its volume ends 5% smaller than in the measured structure from which it began."]}, "run_times": {"this_property": ["Our DFT code, r²SCAN+rVV10 single point with Bader charges (56 atoms, 60 k-points): 38 s on 16 vCPUs (AMD EPYC)."]}}